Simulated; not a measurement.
{"formula": "Cu8Ga", "space_group": "I4/mmm", "property": "electric field gradients and quadrupole couplings", "method": {"name": "r²SCAN", "program": "dft", "known_error": "In our tests on 74 crystals, 83 quadrupole couplings of various elements lay typically 10% from the measured ones, and within 25% four times in five, though small ones can be far off."}, "notes": ["The gradients are for atoms at rest. Vzz is the tensor's principal value of largest size. A coupling is the size of eQVzz/h, for the isotope's tabulated quadrupole moment Q (Stone, IAEA, INDC(NDS)-0833, 2021). A site's number counts its element's sites in the structure's order."], "caution": "Some of these results are doubtful; see the notes after them.", "structure": {"cell": {"a": 7.636, "c": 3.628}, "sites": [["Cu", "8h", 0.332, 0.332, 0], ["Cu", "8i", 0.3352, 0, 0], ["Ga", "2a", 0, 0, 0]], "relaxed_in": "r²SCAN", "starting_structure": "a calculated one from the Alexandria database"}, "values": {"sites": {"Cu1": {"Vzz_1e21_V_per_m2": -1.5, "asymmetry": 0.07, "Vzz_axis": "at right angles to c", "isotope": "63Cu", "quadrupole_coupling_size_MHz": 8.0, "highest_NQR_line_MHz": 4.0}, "Cu2": {"Vzz_1e21_V_per_m2": 1.19, "asymmetry": 0.34, "Vzz_axis": "at right angles to c (along its bonds to Cu and Ga)", "isotope": "63Cu", "quadrupole_coupling_size_MHz": 6.31, "highest_NQR_line_MHz": 3.21}, "Ga": {"Vzz_1e21_V_per_m2": 0.48, "asymmetry": 0.0, "isotope": "69Ga", "quadrupole_coupling_size_MHz": 1.96, "highest_NQR_line_MHz": 0.982}}}, "ground_state": {"method": "r²SCAN", "program": "dft", "energy_above_hull_meV_per_atom": 5, "magnetic_order": "none"}, "notes_on_the_results": {"notes": ["By Löwdin's projections, Cu1's d orbitals hold 9.78 electrons, and dxy + dx²−y² − (dxz + dyz)/2 − dz² is −0.02, with z along the axis of Vzz; Cu2's d orbitals hold 9.79 electrons, and dxy + dx²−y² − (dxz + dyz)/2 − dz² is +0.02, with z along the axis of Vzz. These counts move charge from anions to cations, so they compare only between sites with like neighbours, and to about 0.03 electron. A positive imbalance makes Vzz more positive, but uneven p orbitals, which aren't counted, often outweigh it.", "At Ga, a coarser mesh of k-points may change the gradient by up to a quarter, or by 0.04 × 10²¹ V/m² where it is small."]}, "run_times": {"this_property": ["r²SCAN single point with electric field gradients, 2 runs (9 atoms): 13 s (2,187 k-points) and 23 s (3,993 k-points) on 16 vCPUs (AMD EPYC).", "r²SCAN single point (9 atoms, 1,029 k-points): 39 s on 4 vCPUs (AMD EPYC).", "Together these used 12 vCPU-minutes."]}}